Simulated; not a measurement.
{"formula": "TiRuRhAl", "space_group": "F-43m", "property": "electronic permittivity and Born charges", "method": {"name": "HSE06 perturbation theory, with the ions held, on the structure from r²SCAN", "program": "dft", "known_error": "In our tests of HSE06 on 19 crystals without moments, the electronic permittivity was typically 2% from the measured one, and at worst 35% too low."}, "notes": ["The indices and the reflectance, at normal incidence, hold well below the gap and above the vibrations, and the polarisability is by Clausius and Mossotti's relation.", "The structure's stability wasn't tested in HSE06.", "The remaining notes are on the crystal's structure and ground state.", "In an intermetallic compound, boride, carbide or silicide of a transition metal, the gap in r²SCAN can be too wide as well as too narrow."], "caution": "Some of these results are doubtful; see the notes after them.", "values": {"electronic_permittivity": 33.9, "refractive_index": 5.82, "principal_refractive_indices": [5.822, 5.822, 5.822], "birefringence": 0.0, "reflectance_below_the_gap": 0.5, "electronic_polarisability_Å3_per_formula_unit": 12.1, "electronic_permittivity_tensor": [[33.9, 0, 0], [0, 33.9, 0], [0, 0, 33.9]], "born_charges_e": [{"site": "Ti", "mean": 5.91}, {"site": "Ru", "mean": -4.56}, {"site": "Rh", "mean": -4.32}, {"site": "Al", "mean": 2.98}]}, "structure": {"cell": {"a": 6.048}, "sites": [["Ti", "4a", 0, 0, 0], ["Ru", "4c", 0.25, 0.25, 0.25], ["Rh", "4d", 0.75, 0.75, 0.75], ["Al", "4b", 0.5, 0.5, 0.5]], "relaxed_in": "r²SCAN", "starting_structure": "a calculated one from the Alexandria database"}, "ground_state": {"method": "r²SCAN", "program": "dft", "energy_above_hull_meV_per_atom": 0, "magnetic_order": "none"}, "notes_on_the_results": {"notes": ["Where the gap without exact exchange is narrow or closed, as it is here, HSE06's electronic permittivity can be far off."]}, "run_times": {"this_property": ["HSE06 single point (4 atoms, 5×5×5 k-mesh): 8 s on 16 vCPUs (AMD EPYC).", "HSE06 DFPT permittivity and Born charges with their ground state (4 atoms, 5×5×5 k-mesh, 12×12×12 non-uniform k-mesh for the field's response in a reduced basis, 3×3×3 k-mesh for the exact exchange in that response): 1.9 min on 16 vCPUs (AMD EPYC).", "Together these used 33 vCPU-minutes."]}}